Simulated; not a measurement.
{"formula": "CaZn2MnF8", "space_group": "I-4", "property": "magnetic ordering temperature, exchange couplings and magnons", "method": {"name": "r²SCAN+U (U = 1.7 eV on Mn) fit to collinear orders' energies, with a classical Monte Carlo", "program": "The DFT code and UppASD 6.0.2", "known_error": "On oxides and fluorides with a U it was mostly too low, and came within a quarter of the measured ordering temperature for 7 of 9 in our first test but only 1 of 11 in a second, where it gave 0.1 to 2 times the measured one, and it was far too high for a ferromagnetic iodide."}, "notes": ["These values belong to the calculated collinear order, which may well not be the real one, and another order would have others.", "The couplings are from the energies of collinear orders, with the relaxed crystal held. 6 runs were made, in cells of up to 24 atoms. The k-meshes have 40 to 75 points.", "The model leaves out anisotropy, which can hold a collinear order against a small gain.", "The Curie–Weiss temperature is much rougher than an ordering temperature, and can have the wrong sign where couplings compete.", "A coupling's neighbours are the number of such pairs that an atom of its first site has, on average.", "With the same couplings, quantum spins S would have mean-field and Curie–Weiss temperatures (S + 1)/S times as large as these classical ones.", "With a U the couplings and magnons may still be too strong. Classical spins order too low, which can hide that in the temperature.", "The remaining notes are on the crystal's structure and ground state.", "In our tests on five chlorides and bromides, the gap in r²SCAN with a U was up to 1.5 eV too narrow. We have tested no fluoride, whose gap may be several eV too narrow.", "r²SCAN+U can choose the wrong magnetic order, or give one to a crystal that really has none."], "caution": "Some of these results are doubtful; see the notes after them.", "structure": {"cell": {"a": 5.18, "c": 10.783}, "sites": [["Ca", "2a", 0, 0, 0], ["Zn", "2b", 0, 0, 0.5], ["Zn", "2c", 0, 0.5, 0.25], ["Mn", "2d", 0, 0.5, 0.75], ["F", "8g", 0.1806, 0.2619, 0.5928], ["F", "8g", 0.1931, 0.7624, 0.1627]], "relaxed_in": "r²SCAN+U (U = 1.7 eV on Mn)", "starting_structure": "a calculated one from the Alexandria database"}, "values": {"curie_temperature_K": null, "mean_field_temperature_K": null, "curie_weiss_temperature_K": -0.5, "model_keeps_the_order": false, "magnon_bandwidth_meV": null, "mean_spins_with_what_they_induce_μB": {"Mn": 5.0}, "chief_couplings": [{"pair": "Mn–Mn", "distance_Å": 5.18, "neighbours": 4, "J_meV": -0.01}, {"pair": "Mn–Mn", "distance_Å": 6.52, "neighbours": 8, "J_meV": 0.0}, {"pair": "Mn–Mn", "distance_Å": 7.33, "neighbours": 4, "J_meV": -0.02}]}, "ground_state": {"method": "r²SCAN+U", "program": "dft", "energy_above_hull_meV_per_atom": 27, "magnetic_order": "ferromagnetic", "kind_of_order_is_decided_in_this_method": false}, "notes_on_the_results": {"notes": ["They are fitted to E = −Σ J e·e over pairs of unit vectors, so a positive J favours parallel spins. There are 3 couplings, out to 7.3 Å, which take in those of longer bonds. They have as many terms as there are energies, so nothing tests the fit. One of the orders lies 0.10 meV per spin below the calculated order.", "All of one atom's couplings add up to: Mn −0.13 meV.", "Cooled in UppASD, the model ends in a spiral or canted state, 0.10 meV per spin below this order. In that state the Mn–Mn pairs at 5.18 Å that are parallel in this order have a mean cosine of 0.00, and the Mn–Mn pairs at 7.33 Å that are parallel in this order have a mean cosine of −1.00.", "In a classical Monte Carlo (UppASD) the cooled state orders at 0.13 K, against 0.30 K in mean field. Since that state isn't the collinear order that was calculated, neither of its temperatures is given as a value. In one direction its order has next to no stiffness, since its layers or chains are hardly coupled or since couplings cancel, and a lone layer or chain of such spins never quite orders. So the Monte Carlo's figure is only an estimate: the temperature at which the order spreads across the finite sample that was simulated, or across one of its layers. Whether and where the real crystal orders would depend on its anisotropy and on quantum fluctuations, which are left out.", "The remaining notes are on the crystal's structure and ground state.", "The magnetic order is undecided, since the lowest states are too close to rank with confidence.", "The gap depends on the order: in r²SCAN+U and on the same k-points, another state, with opposed spins and no net moment, has a gap that is 0.17 eV wider."]}, "run_times": {"this_property": ["r²SCAN+U single point, 6 runs (24 atoms, spin-polarised): from 11 s (45 k-points) to 19 s (75 k-points) on 16 vCPUs (AMD EPYC), summing to 90 s.", "UppASD, classical Heisenberg Monte Carlo temperature scan with the model's ground state (1 spin and 8 couplings per cell, supercells of some thousands of spins): 31 s on 16 vCPUs (AMD EPYC).", "Together these used 32 vCPU-minutes."]}}